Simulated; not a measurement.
{"formula": "Au4In2Ga", "space_group": "Cmcm", "property": "electric field gradients and quadrupole couplings", "method": {"name": "r²SCAN", "program": "dft", "known_error": "These runs use's own PAW data, which differ from the ground state's."}, "notes": ["The gradients are for atoms at rest. Vzz is the tensor's principal value of largest size. A coupling is the size of eQVzz/h, for the isotope's tabulated quadrupole moment Q (Stone, IAEA, INDC(NDS)-0833, 2021). A site's number counts its element's sites in the structure's order.", "Spin–orbit coupling is left out, which can move the gradients at and beside Au and In. In our tests it moved some heavy elements' by next to nothing, and Bi's in Bi₂Se₃ by over half."], "caution": "Some of these results are doubtful; see the notes after them.", "structure": {"cell": {"a": 16.993, "b": 6.748, "c": 5.42}, "sites": [["Au", "8e", 0.0836, 0, 0], ["Au", "8g", 0.1482, 0.3595, 0.25], ["In", "8g", 0.1934, 0.751, 0.25], ["Ga", "4c", 0, 0.2844, 0.25]], "relaxed_in": "r²SCAN", "starting_structure": "a calculated one from the Alexandria database"}, "values": {"sites": {"Au1": {"Vzz_1e21_V_per_m2": -17.6, "asymmetry": 0.34, "Vzz_axis": "towards a neighbouring Au", "isotope": "197Au", "quadrupole_coupling_size_MHz": 232, "highest_NQR_line_MHz": 118}, "Au2": {"Vzz_1e21_V_per_m2": -13.1, "asymmetry": 0.11, "isotope": "197Au", "quadrupole_coupling_size_MHz": 173, "highest_NQR_line_MHz": 86.6}, "In": {"Vzz_1e21_V_per_m2": -4.45, "asymmetry": 0.07, "isotope": "115In", "quadrupole_coupling_size_MHz": 83.1, "highest_NQR_line_MHz": 13.8}, "Ga": {"Vzz_1e21_V_per_m2": -10.3, "asymmetry": 0.98, "isotope": "69Ga", "quadrupole_coupling_size_MHz": 42.6, "highest_NQR_line_MHz": 24.5}}}, "ground_state": {"method": "r²SCAN", "program": "dft", "energy_above_hull_meV_per_atom": 100, "magnetic_order": "none"}, "notes_on_the_results": {"notes": ["By Löwdin's projections in the DFT code, Au1's d orbitals hold 9.67 electrons, and dxy + dx²−y² − (dxz + dyz)/2 − dz² is +0.04, with z along the axis of Vzz; Au2's d orbitals hold 9.65 electrons, and dxy + dx²−y² − (dxz + dyz)/2 − dz² is +0.05, with z along the axis of Vzz. These counts move charge from anions to cations, so they compare only between sites with like neighbours, and to about 0.03 electron. A positive imbalance makes Vzz more positive, but uneven p orbitals, which aren't counted, often outweigh it.", "The gradient at Au1 and Au2 is less sure than the known error says. Those of linear gold(I) were 11 to 38% too small, and those of square-planar gold(III) up to 1.9 mm/s off, most of all where the measured one is near zero.", "At In and Ga, a coarser mesh of k-points may change the gradient by up to a quarter, or by 0.04 × 10²¹ V/m² where it is small.", "Where the asymmetry is near 1, Vzz's sign and axis say little.", "The remaining notes are on the crystal's structure and ground state.", "The crystal's relaxation began in space group P2_1/m with 14 atoms in the primitive cell, and ended within 0.03 Å of the higher symmetry of space group Cmcm."]}, "run_times": {"this_property": ["r²SCAN single point with electric field gradients (14 atoms, 576 k-points): 28 s on 16 vCPUs (Intel Xeon).", "r²SCAN single point with electric field gradients on a coarser k-mesh as a check (14 atoms, 270 k-points): 56 s on 4 vCPUs (Intel Xeon).", "r²SCAN single point (14 atoms, 300 k-points): 31 s on 16 vCPUs (Intel Xeon).", "Together these used 19 vCPU-minutes."]}}